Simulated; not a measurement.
{"formula": "SrAgSn2", "space_group": "Cmcm", "property": "Mössbauer parameters", "of": {"nucleus": "119Sn"}, "method": {"name": "r²SCAN", "program": "dft", "known_error": "In our tests its isomer shifts missed 27 measured ones by 0.12 mm/s on average, and its splittings were typically a quarter off, and too large for tin(II)."}, "notes": ["The parameters are for atoms at rest. Velocities are for the γ ray of 23.87 keV. The splitting has the sign of eQVzz, for the excited level's tabulated quadrupole moment Q of −132 mb (Stone, IAEA, INDC(NDS)-0833, 2021).", "The isomer shift is against CaSnO₃ or SnO₂, from the density at the nucleus by a straight line that is fitted to the measured shifts of 27 sites. How well it ranks similar crystals hasn't been tested.", "Spin–orbit coupling is left out, which can move the gradients at and beside Sn. In our tests it moved some heavy elements' by next to nothing, and Bi's in Bi₂Se₃ by over half.", "Where the asymmetry is near 1, the signs and Vzz's axis say little."], "caution": "The crystal's structure or ground state is in some doubt; see the notes after the results.", "values": {"sites": {"Sn": {"isomer_shift_mm_per_s": 2.31, "quadrupole_splitting_mm_per_s": -0.96, "Vzz_1e21_V_per_m2": 10.3, "asymmetry": 0.88, "Vzz_axis": "towards a neighbouring Sn"}}}, "structure": {"cell": {"a": 4.8, "b": 11.925, "c": 7.506}, "sites": [["Sr", "4c", 0, 0.0858, 0.25], ["Ag", "4c", 0, 0.8058, 0.25], ["Sn", "8f", 0, 0.3742, 0.0516]], "relaxed_in": "r²SCAN", "starting_structure": "a calculated one from the Alexandria database"}, "ground_state": {"method": "r²SCAN", "program": "dft", "energy_above_hull_meV_per_atom": 65, "magnetic_order": "none"}, "notes_on_the_results": {"notes": ["By Löwdin's projections, Sn's valence shell holds 1.48 s and 2.83 p electrons, of which the p orbital along the axis of Vzz holds 0.83 electrons, and the two across it 1.00 each on average. These counts move charge from anions to cations, so they compare only between sites with like neighbours, and to about 0.03 electron. In our tests an imbalance of under 0.2 electron followed the gradient poorly. In a few test crystals an s electron was worth about +3.6 mm/s of shift, and a p electron −0.4.", "The remaining notes are on the crystal's structure and ground state.", "Another structure of this formula, one built by analogy with a form of SrCuSn₂, in space group Cmcm too but with its atoms arranged differently, lies 60 meV per atom below the crystal."]}, "run_times": {"this_property": ["r²SCAN single point with electric field gradients, 2 runs (8 atoms): 10 s (960 k-points) and 23 s (1,944 k-points) on 16 vCPUs (AMD EPYC).", "r²SCAN single point (8 atoms, 480 k-points): 31 s on 4 vCPUs (AMD EPYC).", "Together these used 11 vCPU-minutes."]}}